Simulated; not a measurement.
{"formula": "K3Y3ZrS8", "space_group": "R-3m", "property": "spin–orbit splittings at the band edges", "method": {"name": "r²SCAN with spin–orbit coupling", "program": "dft", "known_error": "In our tests on 11 semiconductors with no atom heavier than tellurium, r²SCAN's split-off energies were typically 5% under the measured ones (in Carrier and Wei, arXiv:cond-mat/0403409), while its gaps are usually too narrow, and its spin splittings have had only one test against measurement (Sakano et al., arXiv:1205.3005)."}, "notes": ["The bands, and so the gap, were made self-consistent with spin–orbit coupling, with no atom moved.", "The crystal has an inversion, which with time reversal keeps every level twofold, so no band's spins are split.", "The remaining notes are on the crystal's structure and ground state.", "The gap in r²SCAN+rVV10 is typically 20 to 30% too narrow, by our tests."], "values": {"r²SCAN_gap_without_the_coupling_eV": 2.22, "r²SCAN_gap_with_the_coupling_eV": 2.19, "valence_top_at": "Γ", "conduction_bottom_at": "Γ", "valence_spin_splitting_meV": 0, "valence_spin_splitting_coefficient_α_eV_Å": 0, "conduction_spin_splitting_meV": 0, "conduction_spin_splitting_coefficient_α_eV_Å": 0}, "structure": {"cell": {"a": 7.884, "c": 22.132}, "sites": [["K", "9d", 0.5, 0, 0.5], ["Y", "9e", 0.5, 0, 0], ["Zr", "3a", 0, 0, 0], ["S", "6c", 0, 0, 0.2655], ["S", "18h", 0.1585, 0.8415, 0.0653]], "relaxed_in": "r²SCAN+rVV10", "starting_structure": "a calculated one from the Alexandria database"}, "ground_state": {"method": "r²SCAN+rVV10", "program": "dft", "energy_above_hull_meV_per_atom": 0, "magnetic_order": "none"}, "notes_on_the_results": {"notes": ["Without the coupling, the conduction edge at Γ has three levels within 211 meV. With it, the second pair of levels there lies 205 meV higher than the first, and the third 221 meV higher. The closest fit to one threefold level has a split-off energy of 25 meV. That doesn't count as a value, since unrelated levels can fit so small an energy by chance.", "Without the coupling, the valence edge isn't a threefold level that lies clear of the other bands, so it gets no split-off energy."]}, "run_times": {"this_property": ["r²SCAN single point, 2 runs (15 atoms): 5 s (25 k-points) and 10 s (100 k-points) on 4 vCPUs (AMD EPYC).", "r²SCAN single point with band energies (15 atoms, 25 k-points, bands at 38 k-points): 9 s on 16 vCPUs (AMD EPYC).", "r²SCAN single point with band energies (15 atoms, 25 k-points, bands at 3 k-points): 5 s on 4 vCPUs (AMD EPYC).", "r²SCAN+SOC single point with band energies (15 atoms, 25 k-points, with a search for the band edges over many further k-points): 12 s on 16 vCPUs (Intel Xeon).", "Together these used 6.9 vCPU-minutes."]}}